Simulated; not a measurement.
{"material": "amorphous Zr₇₀Ta₃₀ oxide", "family": "amorphous high-κ oxides", "design": {"base": "Zr", "second": "Ta", "second_percent": 30, "third": null, "third_percent": 0, "fourth": null, "fourth_percent": 0, "nitrogen": 0}, "nominal_atomic_percent": {"O": 68.25, "Ta": 9.52, "Zr": 22.22}, "method": "One cell of this glass, which learned potentials quenched from the melt and DFT then relaxed. One cell's values scatter about the glass's. Springs kept the hot anions from pairing. So fast a quench leaves more disorder than a real glass has, and the composition may really crystallise or unmix. VASP then calculated the cells in r²SCAN+rVV10 at one k-point, without spin. A cell counts as relaxed if no force is over 0.15 eV/Å. A learned potential proposes how the ions follow a strain or a field, and directions in which it slides are pinned. That can leave one cell's modulus a fifth too high. The moduli are Voigt's averages, an upper bound. Neighbours are counted within 1.32 times the cation's usual distance to its three nearest anions, and their means are over the cations. The mean bond length averages each kind of bond's median. The formation energy is from the elements' crystals and molecules, whose runs had their own cutoff and k-meshes, with no correction. The electrons' responses are plain r²SCAN's. The spectrum is of independent electrons on a finer mesh, with the empty bands raised by HSE06's shift. Tauc's line is fitted where α is 30,000 to 200,000 per cm, and no gap is given where it ends well below the cells' lowest transitions. The index is at 633 nm, from ε∞ in a finite field, with that spectrum's dispersion.", "check_against_measurements": {"summary": "Against measurements on dense films and bulk glasses of oxides and oxynitrides, this method's mean error, and its root-mean-square error in a change, were: density 1% low and 5% (45 cases); Young's modulus 18% low and 21% (29 cases); index 1% high and 3% (34 cases); dielectric constant κ 3% low and 37% (76 cases); Tauc gap 13% low and 23% (31 cases, and 1 with no value). Over amorphous materials of all sorts, they were 1% high and 2% for 50 bond lengths, and 1% high and 13% for 53 coordination numbers. No formation energy or thermal conductivity was compared.", "properties": {"density": {"bar": "met", "least_change_taken_as_resolved": "12%"}, "Young's modulus": {"bar": "missed, with an error in a change of 21% (23% among films), against a bar of 11% and 64% for predicting no change", "least_change_taken_as_resolved": "26%"}, "refractive index": {"bar": "missed, with an error in a change of 4.1% among films, against a bar of 3.5% and 19% for predicting no change", "least_change_taken_as_resolved": "7%"}, "dielectric constant κ": {"bar": "missed, with an error in a change of 37% (45% among films), against a bar of 15% and 90% for predicting no change", "least_change_taken_as_resolved": "57%"}, "Tauc gap": {"bar": "missed, with an error in a change of 23%, against a bar of 9% and 39% for predicting no change", "least_change_taken_as_resolved": "26%"}, "mean bond length": {"bar": "missed, with an error in a change of 2.7% among films, against a bar of 2% and 22% for predicting no change", "least_change_taken_as_resolved": "4%"}, "mean coordination number": {"bar": "missed, with an error in a change of 13% (15% among films), against a bar of 10% and 69% for predicting no change", "least_change_taken_as_resolved": "17%"}}}, "known_limit": "In the comparison with measurements, five of nine films with much La or Zr had a calculated κ of 1.6 to 1.8 times the measured one, though two of LaLuO₃ had a third too little. So a rise in κ that comes from adding either may not be real.", "atoms_in_the_cell": {"O": 71, "Ta": 10, "Zr": 23}, "density_g_per_cm3": 6.426, "youngs_modulus_gpa": 97.843, "mean_coordination": 6.485, "mean_bond_length_angstrom": 2.099, "formation_energy_ev_per_atom": -3.434, "static_dielectric_constant": 24.529, "refractive_index": 2.19, "tauc_gap_ev": 4.753, "bulk_modulus_gpa": 118.712, "shear_modulus_gpa": 35.902, "electronic_dielectric_constant": 4.615, "hse06_gap_between_levels_at_gamma_ev": 4.578, "failures": [], "structure_from_the_learned_potential": {"cubic_cell_side_angstrom": 10.954, "positions_angstrom": {"O": [[6.718, 6.221, 8.913], [4.749, 2.735, 4.148], [4.742, 8.599, 6.19], [0.9, 1.247, 0.527], [0.865, 4.892, 8.578], [0.014, 3.662, 10.818], [4.6, 3.115, 6.643], [7.486, 3.589, 10.897], [0.136, 9.894, 9.912], [10.814, 7.726, 2.922], [7.318, 7.623, 6.557], [2.192, 5.845, 10.446], [1.981, 3.062, 3.507], [6.088, 5.517, 3.991], [4.735, 9.323, 1.864], [4.835, 5.262, 0.293], [4.442, 2.73, 9.422], [3.755, 4.946, 4.711], [4.212, 7.85, 10.65], [6.934, 9.359, 0.502], [9.329, 1.56, 0.054], [4.137, 5.722, 8.617], [3.325, 9.242, 4.282], [2.103, 5.176, 1.858], [5.134, 6.076, 6.24], [6.12, 8.763, 9.117], [9.705, 9.094, 5.512], [2.071, 8.076, 1.369], [7.32, 6.663, 0.985], [2.978, 10.395, 0.333], [5.833, 3.364, 1.897], [7.171, 4.584, 6.534], [9.587, 4.192, 6.945], [6.656, 0.67, 9.54], [5.119, 0.779, 0.709], [8.129, 4.8, 2.534], [9.29, 1.616, 5.715], [2.202, 7.081, 4.353], [1.952, 6.04, 6.719], [9.571, 10.202, 1.114], [8.25, 8.561, 2.858], [10.335, 6.806, 6.907], [9.908, 0.34, 3.766], [7.592, 10.334, 4.603], [3.265, 2.545, 1.035], [4.374, 6.585, 2.465], [9.74, 7.55, 0.335], [1.66, 0.45, 5.327], [6.115, 8.239, 4.018], [8.472, 1.726, 2.377], [9.165, 2.019, 8.458], [1.059, 9.011, 6.317], [8.955, 6.792, 4.514], [9.166, 5.612, 9.348], [1.553, 3.245, 6.181], [6.86, 3.136, 8.478], [0.242, 5.34, 4.839], [0.767, 7.46, 9.272], [10.506, 10.828, 7.664], [7.266, 2.85, 4.862], [10.299, 5.333, 1.41], [3.971, 0.595, 6.384], [3.164, 8.127, 8.018], [3.394, 0.828, 3.189], [8.856, 8.182, 8.651], [6.263, 0.721, 3.089], [1.665, 1.544, 8.964], [10.683, 2.686, 2.359], [0.849, 10.335, 2.296], [4.188, 0.052, 9.054], [6.92, 1.241, 6.824]], "Ta": [[3.308, 6.707, 0.837], [5.54, 4.242, 5.342], [10.38, 0.718, 1.887], [8.018, 1.19, 4.128], [2.344, 6.473, 8.512], [4.84, 1.854, 2.251], [0.502, 4.659, 6.715], [7.834, 2.015, 9.847], [8.046, 2.775, 6.783], [7.933, 8.36, 4.899]], "Zr": [[5.199, 1.456, 7.889], [7.631, 7.796, 10.241], [1.416, 3.277, 1.395], [3.068, 1.232, 10.381], [10.868, 0.969, 9.475], [10.647, 8.758, 8.091], [5.461, 4.485, 9.547], [3.011, 2.08, 5.098], [8.479, 6.072, 7.503], [10.836, 5.671, 10.344], [2.886, 9.972, 2.432], [4.42, 7.144, 4.58], [0.192, 7.476, 4.922], [10.734, 10.933, 5.657], [0.189, 8.902, 0.824], [6.565, 9.657, 2.525], [3.06, 9.731, 6.185], [5.032, 9.812, 10.613], [9.143, 3.596, 1.321], [5.272, 7.453, 7.785], [9.077, 6.713, 2.348], [6.116, 5.326, 1.989], [2.028, 5.091, 3.856]]}}, "structure_relaxed_by_dft": {"cubic_cell_side_angstrom": 10.923, "positions_angstrom": {"O": [[6.683, 6.182, 8.874], [4.672, 2.658, 4.185], [4.78, 8.605, 6.183], [0.919, 1.259, 0.474], [0.836, 4.944, 8.581], [10.838, 3.602, 10.727], [4.696, 3.198, 6.747], [7.444, 3.554, 10.904], [0.237, 10.015, 9.738], [10.883, 7.58, 3.104], [7.286, 7.595, 6.584], [2.146, 5.835, 10.416], [1.885, 3.129, 3.497], [6.089, 5.52, 3.996], [4.736, 9.284, 1.825], [4.87, 5.271, 0.276], [4.434, 2.694, 9.447], [3.74, 4.898, 4.663], [4.142, 7.827, 10.533], [6.93, 9.328, 0.495], [9.292, 1.504, 0.032], [4.067, 5.726, 8.601], [3.374, 9.234, 4.272], [2.194, 5.139, 1.796], [5.096, 6.043, 6.241], [6.117, 8.717, 9.103], [9.66, 9.063, 5.611], [2.091, 8.002, 1.392], [7.379, 6.667, 1.018], [2.904, 10.298, 0.299], [5.773, 3.37, 1.97], [7.179, 4.579, 6.494], [9.564, 4.18, 6.96], [6.595, 0.641, 9.525], [5.015, 0.785, 0.688], [8.149, 4.792, 2.549], [9.244, 1.657, 5.617], [2.278, 7.086, 4.45], [1.908, 6.045, 6.718], [9.603, 10.078, 0.933], [8.303, 8.523, 2.893], [10.298, 6.812, 6.958], [9.809, 0.264, 3.676], [7.556, 10.304, 4.606], [3.218, 2.57, 1.063], [4.38, 6.577, 2.461], [9.893, 7.464, 0.428], [1.612, 0.406, 5.212], [6.132, 8.211, 4.008], [8.377, 1.708, 2.323], [9.107, 2.045, 8.426], [1.068, 9.023, 6.319], [8.919, 6.731, 4.585], [9.101, 5.696, 9.387], [1.525, 3.142, 6.243], [6.846, 3.13, 8.464], [0.289, 5.284, 4.869], [0.761, 7.564, 9.329], [10.468, 10.912, 7.579], [7.164, 2.83, 4.845], [10.397, 5.203, 1.497], [3.905, 0.652, 6.369], [3.127, 8.151, 7.941], [3.291, 0.826, 3.134], [8.85, 8.271, 8.693], [6.202, 0.683, 3.046], [1.716, 1.655, 8.908], [10.628, 2.56, 2.327], [0.846, 10.263, 2.188], [4.14, 0.025, 9.015], [6.906, 1.225, 6.817]], "Ta": [[3.345, 6.645, 0.815], [5.505, 4.204, 5.32], [10.327, 0.62, 1.807], [7.936, 1.178, 4.079], [2.299, 6.519, 8.512], [4.765, 1.849, 2.257], [0.516, 4.608, 6.714], [7.779, 1.99, 9.833], [8.011, 2.78, 6.753], [7.927, 8.314, 4.923]], "Zr": [[5.17, 1.448, 7.865], [7.624, 7.756, 10.208], [1.349, 3.276, 1.391], [3.04, 1.22, 10.386], [10.862, 1.138, 9.379], [10.602, 8.842, 8.033], [5.413, 4.459, 9.462], [2.869, 2.039, 5.007], [8.445, 6.048, 7.491], [10.802, 5.667, 10.362], [2.878, 9.868, 2.421], [4.451, 7.121, 4.585], [0.248, 7.425, 5.052], [10.648, 10.923, 5.583], [0.359, 8.921, 0.535], [6.582, 9.589, 2.501], [3.08, 9.713, 6.188], [5.005, 9.78, 10.561], [9.101, 3.537, 1.334], [5.239, 7.439, 7.77], [9.186, 6.684, 2.407], [6.155, 5.322, 1.996], [2.046, 5.175, 3.777]]}}, "run_times": ["melt and quench on the learned potential PET-MAD-S 1.6 (with VASP's single points, to correct its pressure), 6 runs (101 to 104 atoms): 3,396 to 10,799 s each on 4 vCPUs (AMD EPYC, Intel Xeon).", "r²SCAN+rVV10 relaxation in VASP, 6 runs (101 to 104 atoms): 484 to 2,593 s each on 16 vCPUs (AMD EPYC, Intel Xeon).", "r²SCAN response to a field in VASP, 4 runs (101 to 104 atoms): 1,341 to 2,203 s each on 16 vCPUs (AMD EPYC, Intel Xeon).", "r²SCAN+rVV10 force constants in VASP, 4 runs (101 to 104 atoms): 426 to 809 s each on 16 vCPUs (AMD EPYC, Intel Xeon).", "r²SCAN+rVV10 elastic constants in VASP, 6 runs (101 to 104 atoms): 872 to 1,353 s each on 16 vCPUs (AMD EPYC, Intel Xeon).", "HSE06 levels in VASP, 4 runs (101 to 104 atoms): 247 to 321 s each on 16 vCPUs (AMD EPYC, Intel Xeon).", "r²SCAN optical spectrum in VASP, 4 runs (101 to 104 atoms): 562 to 1,020 s each on 16 vCPUs (AMD EPYC, Intel Xeon)."]}